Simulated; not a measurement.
{"formula": "AgCuAl2Te4", "space_group": "I-42m", "property": "point defect", "of": {"defect": "Te vacancy"}, "method": {"name": "HSE06 supercell at one k-point, with the atoms held where r²SCAN+rVV10 left them after a search in PBEsol, and corrected for its size", "program": "VASP 6.6.1, with our DFT code for the band gap and the permittivities, and pydefect 0.10.1 for the correction", "known_error": "Seven anion vacancies' levels were 0.5 eV from measured ones on average."}, "notes": ["Charges from +2 to −4 were calculated, in a supercell of 48 atoms whose images lie 11.4 Å apart. There, at one mean-value k-point, away from Γ, VASP relaxed 22 defect structures with PBEsol, and then, with r²SCAN+rVV10, the best at each charge that the defect held. A relaxation stops, often at its first step in the second functional, once it is predicted to gain under 4 meV more in the first or 8 meV in the second, and that gain is counted. One that runs out of steps may have up to 50 meV left. The size correction (after Kumagai and Oba) uses a static permittivity of 9.5 to 10.0 by axis.", "The remaining notes are on the crystal's structure and ground state.", "r²SCAN+rVV10 puts Cu's and Ag's filled d levels too high, so such a compound's gap is typically 0.6 to 1.1 eV too narrow, and can close.", "With spin–orbit coupling a gap in r²SCAN+rVV10 is usually too narrow, so it needn't be nearer the real one than the gap without."], "caution": "Some of these results are doubtful; see the notes after them.", "values": {"host_band_gap_eV": 1.49, "stable_charges": null, "transition_levels": [{"charges": "+2/0", "above_valence_band_eV": null, "below_conduction_band_eV": null}, {"charges": "0/-1", "above_valence_band_eV": null, "below_conduction_band_eV": null}]}, "structure": {"cell": {"a": 6.072, "c": 12.382}, "sites": [["Ag", "2a", 0, 0, 0], ["Cu", "2b", 0, 0, 0.5], ["Al", "4d", 0, 0.5, 0.25], ["Te", "8i", 0.2368, 0.2368, 0.3747]], "relaxed_in": "r²SCAN+rVV10", "starting_structure": "a calculated one from the Alexandria database"}, "ground_state": {"method": "r²SCAN+rVV10", "program": "our DFT code", "energy_above_hull_meV_per_atom": 22, "magnetic_order": "none"}, "notes_on_the_results": {"notes": ["VASP then ran HSE06 on four of the defect's structures and on the perfect cell, with the atoms held. Those are the states that were stable in r²SCAN or might become so, and the hybrid hasn't tested any other charge. The valence-band top is the perfect cell's highest level, moved by r²SCAN's step from its k-point to the true top, and the gap of 1.5 eV is HSE06's by our DFT code. These values leave out spin–orbit coupling, which narrows the ground state's gap by 0.17 eV.", "The study in r²SCAN has these doubts. A separate search, for the crystal's doping limits, found this defect lower, with a formation energy at the valence-band top of 2.87 eV at a charge of −1. So which charges are stable isn't settled, nor is any level or energy that this undercuts. The hybrid ran only on its structures, so a level beside a charge of 0 and −1 isn't settled here either.", "As the Fermi level rises through the gap, the defect's charge seems to go from +2 to 0, then −1. (+2/0) isn't settled, and came out 0.13 eV above the valence-band top and 1.36 eV below the conduction-band bottom. It takes more than one electron at once, and there the charge +1 lies at most 0.13 eV higher (which is what a free hole adds to the charge of 0), so the size of any negative U isn't known. (0/−1) isn't settled, and came out 0.91 eV above the valence-band top and 0.58 eV below the conduction-band bottom.", "Counting from the valence-band top, the study from r²SCAN+rVV10's energies, in the same gap, has (0/−1) at 0.92 eV. Not all of that study's levels are settled.", "At a charge of +2, its nearest Cu (at first 2.56 Å away) moves about 0.6 Å outwards, its 2 nearest Al (at first 2.65 Å away) move about 0.8 Å outwards, and its nearest Ag (at first 2.74 Å away) moves about 0.45 Å outwards. At a charge of 0, one Ag atom nearby moves 3.8 Å, into the empty site, and then has 2 Al at 2.58 Å, 1 Cu at 2.70 Å and 1 Te at 2.93 Å. At a charge of −1, with one unpaired electron and 73% of the atoms' spin on two Al, one Ag, one Cu and three Te, one Ag atom nearby moves 1.8 Å towards the site, and then has 1 Cu at 2.56 Å, 2 Al at 2.60 to 2.69 Å and 1 Te at 2.98 Å.", "That near the valence-band top, and at so high a charge, (+2/0) may not lie in the gap at all, given the error of the correction for the cell's size.", "At a charge of 0 it has in effect become Ag on Te's site beside a vacancy of Ag. No barrier to that change was calculated, so a plain vacancy may persist, with other levels. Only the nearest neighbours are listed, so longer bonds may be left out."]}, "run_times": {"this_property": ["Our DFT code, r²SCAN single point, 2 runs (8 atoms): 7 s (36 k-points) and 14 s (200 k-points) on 4 vCPUs (AMD EPYC).", "Our DFT code, r²SCAN single point with band energies, 2 runs (8 atoms, 36 k-points): 10 s (bands at 14 k-points) and 15 s (bands at 49 k-points) on 4 vCPUs (AMD EPYC).", "Our DFT code, HSE06 single point with band energies (8 atoms, 75 k-points, bands at 3 k-points): 83 s on 16 vCPUs (AMD EPYC).", "Our DFT code, r²SCAN single point with band energies (8 atoms, 75 k-points, bands at 4 k-points): 8 s on 4 vCPUs (AMD EPYC).", "Our DFT code, r²SCAN DFPT Γ-point phonons, permittivity and Born charges with their ground state (8 atoms, 5×5×5 k-mesh, 9×9×9 k-mesh for the density and further k-points of its own for the field's response): 2.0 min on 16 vCPUs (AMD EPYC).", "pydefect, finite-size charge corrections, 27 runs: 2 to 3 s each on 4 vCPUs (AMD EPYC), summing to 55 s.", "Its runs, timed or not, include those on the perfect crystal, and the semilocal search for the defect's structures."]}}